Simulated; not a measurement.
{"material": "amorphous Si₄₂C₄₁H₁₇ at 1.916 g/cm³", "nominal_atomic_percent": {"C": 41.0, "H": 17.0, "Si": 42.0}, "how_its_cells_were_made": "Learned potentials (NEPs) cooled 6 melts of about 117 atoms (starting temperature 3200 to 3600 K) at 7 to 120 K/ps, at the stated density. Of several coolings of each, the amorphous one of lowest energy was annealed by the learned potential PET-MAD. The amorphous ones were 6 from the NEP fitted to PBEsol. VASP, in r²SCAN+rVV10 without spin, then relaxed each glass's atoms at 0 K. Springs hindered gas molecules from forming while it was hot. The density is an input. So fast a quench leaves far more dangling bonds than a real film has, and the composition may really crystallise or unmix.", "cells": 6, "density": {"method": "It's an input.", "g_per_cm3": 1.92}, "pressure": {"method": "The static pressure at that density, in r²SCAN+rVV10 by our DFT code.", "known_error": "It was within 1.5 GPa of VASP's in 19 films. It depends on the quench, and isn't a prediction of a deposited film's stress.", "gpa": -4.5}, "thermal_conductivity": {"method": "Calculated by the harmonic theory of Allen and Feldman, in r²SCAN+rVV10 without spin, by our plane-wave PAW DFT code. That relaxed each cell's atoms again at its volume, to 0.003 eV/Å, and found its force constants by perturbation theory, at 500 eV and the k-point (¼, ¼, ¼). They were interpolated to 4×4×4 wavevectors, with the long-ranged forces of the Born charges. Those forces are left out in cells 1, 4, 5 and 6, and the levels there are smeared by 0.05 eV. A mode's diffusivity sums its couplings to the others by the heat flux, and we gave that sum's delta function a Gaussian's standard deviation of 1.6 to 1.7 meV, which is four spacings of the lower half of the modes. The modes have Bose–Einstein statistics, and the structure is frozen at every temperature. Anharmonicity, the long free paths of sound waves, any electrons' heat and a film's interfaces are left out.", "known_error": "It failed its check, and can read far too low. For 17 films of silicon nitride, silicon and carbon at room temperature, it gave a median 0.7 of the measured value, and 0.4 to 1.0 for eight in ten. It told them apart no better than one constant does. Hydrogenated silicon came out at a third of the measured value, and a bulk diamond-like carbon at under a tenth. Three carbon films read 0.8 to 1.5 at room temperature, and 0.4 to 0.9 at 100 K.", "numerical_tests": "In tests on ten networks' cells, more k-points moved the value at 300 K by 1% or less, and the Born charges' forces by up to 3%. Twice the atoms raised silicon's by 11%. VASP's force constants, with our own sum, agreed within about 1% in one cell.", "cautions": ["Some of these results are doubtful; see the notes after them."], "at_300_k_w_per_m_k": 0.763, "its_standard_error_over_the_cells": 0.009, "by_cell_at_300_k_w_per_m_k": {"1": 0.788, "2": 0.763, "3": 0.771, "4": 0.744, "5": 0.733, "6": 0.78}, "thermal_diffusivity_at_300_k_mm2_per_s": 0.493, "by_temperature_w_per_m_k": {"100 K": 0.335, "150 K": 0.501, "200 K": 0.62, "250 K": 0.703, "300 K": 0.763, "400 K": 0.839, "500 K": 0.882, "600 K": 0.909}, "notes_on_the_results": {"cautions": ["In cell 3, halving or doubling the Gaussian changes the value at 300 K by 10%.", "In every cell, halving or doubling the Gaussian changes the value at 100 K by 12 to 23%.", "Cell 4: Its response to a field was very uneven, or off by over 10% by the program's estimate, so it was run again without the field."]}}, "minimum_thermal_conductivity": {"method": "Cahill and Pohl's formula, for comparison, with the speeds of sound from Voigt's averages of VASP's r²SCAN+rVV10 elastic constants. For those a learned potential proposed how the ions follow a strain.", "known_error": "For 17 films, the value at 300 K was a median 0.75 of the measured one, and 0.55 to 1.5 for eight in ten. It told them apart no better than one constant does.", "longitudinal_and_transverse_speeds_km_per_s": [8.2, 5.19], "at_300_k_w_per_m_k": 1.3, "at_high_temperature_w_per_m_k": 1.7}, "thermodynamics": {"method": "Our harmonic sums over the same r²SCAN+rVV10 modes of our DFT code, at constant volume.", "known_error": "They weren't checked against measurements. They leave out anharmonicity, expansion, the glass transition and the configurational entropy.", "heat_capacity_j_per_g_k": {"100 K": 0.186, "150 K": 0.362, "200 K": 0.533, "250 K": 0.683, "300 K": 0.809, "400 K": 0.992, "500 K": 1.11, "600 K": 1.19}, "vibrational_entropy_at_300_k_j_per_k_and_mole_of_atoms": 9.99, "zero_point_energy_mev_per_atom": 123.0}, "vibrations": {"method": "Our sums over the same harmonic r²SCAN+rVV10 modes and Allen–Feldman diffusivities of our DFT code, with the cells pooled. A participation ratio is 1 where all atoms share a mode's energy equally.", "known_error": "They weren't checked against measurements. In four cells of various glasses, VASP's wavenumbers agreed within about 5 cm⁻¹ (root mean square). So small a cell describes the lowest band poorly, and overstates a localised mode's participation ratio.", "columns": ["per cent of the modes", "their mean diffusivity in mm²/s", "per cent of the conductivity at 300 K", "their mean participation ratio at Γ", "per cent of the infrared intensity at Γ, by the Born charges of cells 2 and 3"], "by_wavenumber_per_cm": {"0 to 200": [6.8, 1.442, 35.3, 0.33, 0.3], "200 to 400": [25.3, 0.559, 44.3, 0.37, 2.5], "400 to 600": [19.5, 0.289, 13.8, 0.32, 7.6], "600 to 800": [22.8, 0.134, 4.7, 0.22, 46.6], "800 to 1000": [17.3, 0.106, 1.9, 0.14, 34.1], "1000 to 1200": [2.3, 0.03, 0.0, 0.03, 4.6], "1200 to 1400": [0.3, 0.0, 0.0, 0.02, 0.0], "2000 to 2200": [3.3, 0.003, 0.0, 0.01, 3.5], "2200 to 2400": [0.7, 0.002, 0.0, 0.01, 0.6], "2800 to 3000": [0.8, 0.0, 0.0, 0.01, 0.1], "3000 to 3200": [1.0, 0.0, 0.0, 0.01, 0.0]}}, "notes_on_the_results": {"remarks": ["The cells that count have small voids, as 4% of their volume lies over 2.5 Å from any atom."]}, "run_times": ["r²SCAN+rVV10 relaxation, perturbation theory and Allen–Feldman sums in our DFT code, 4 runs (117 to 118 atoms): 1,321 to 1,714 s each on 16 vCPUs (AMD EPYC).", "r²SCAN+rVV10 relaxation, perturbation theory with a field and Allen–Feldman sums in our DFT code, 3 runs (117 atoms): 916 to 1,805 s each on 16 vCPUs (AMD EPYC)."]}